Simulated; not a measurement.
{"formula": "Sr2CaAs2", "space_group": "Ibam", "property": "band gap", "method": {"name": "HSE06, without phonons or spin–orbit coupling, but for the values that name the coupling", "program": "dft", "known_error": "In our tests on 150 semiconductors to which it gave 1 to 4 eV, HSE06 missed the measured gap by 0.3 eV on average, and was up to about 1 eV too narrow in ionic ones."}, "notes": ["Coordinates of k are in the reciprocal axes of the conventional cell."], "caution": "The crystal's structure or ground state is in some doubt; see the notes after the results.", "values": {"band_gap_eV": 1.67, "gap_type": "indirect", "valence_top_at": "zone-boundary point k = (0, 1, 0)", "conduction_bottom_at": "Γ", "least_direct_gap_eV": 1.92, "least_direct_gap_at": "Γ", "band_gap_with_spin_orbit_eV": 1.63}, "structure": {"cell": {"a": 7.843, "b": 12.168, "c": 6.66}, "sites": [["Sr", "8j", 0.1412, 0.3538, 0], ["Ca", "4a", 0, 0, 0.25], ["As", "8j", 0.2485, 0.1109, 0]], "relaxed_in": "r²SCAN+rVV10", "starting_structure": "a calculated one from the Alexandria database"}, "ground_state": {"method": "r²SCAN+rVV10", "program": "dft", "energy_above_hull_meV_per_atom": 56, "band_gap_eV": 1.49, "magnetic_order": "none"}, "notes_on_the_results": {"notes": ["The gap with spin–orbit coupling is HSE06's, less the 0.04 eV that the coupling takes from the gap in r²SCAN on this structure.", "The remaining notes are on the crystal's structure and ground state.", "Learned potentials relaxed some other structures of this formula and put them higher, and DFT didn't calculate them, so one may still be lower."]}, "run_times": {"this_property": ["HSE06 single point with band energies (10 atoms, 48 k-points, bands at 4 k-points): 33 s on 16 vCPUs (AMD EPYC).", "r²SCAN single point, 2 runs (10 atoms): 11 s (32 k-points) and 16 s (135 k-points) on 4 vCPUs (AMD EPYC).", "r²SCAN single point with band energies, 2 runs (10 atoms, 32 k-points): 15 s (bands at 14 k-points) and 26 s (bands at 58 k-points) on 4 vCPUs (AMD EPYC).", "r²SCAN+SOC single point with band energies (10 atoms, 32 k-points, with a search for the band edges over many further k-points): 13 s on 16 vCPUs (AMD EPYC).", "Together these used 17 vCPU-minutes.", "Of these, the runs added for a study of the band edges with spin–orbit coupling (methods run: r²SCAN, r²SCAN+SOC) used 8.0 vCPU-minutes.", "A calculation may also rest on runs that weren't added for it."]}}